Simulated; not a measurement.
{"formula": "Ga(NO2)(NO3)4", "space_group": "I-4", "property": "band gap under pressure", "method": {"name": "r²SCAN+rVV10, from cells of slightly less and more volume with the shape and atoms relaxed, at 0 K", "program": "dft", "known_error": "In our tests of r²SCAN on nine mostly stiff crystals without moments, the gap's dE/d ln V was on average 1.0 eV from the measured one and its dE/dP 7 meV per GPa, though a soft crystal's error per GPa can be many times that."}, "notes": ["Its molecules, chains or layers are only weakly bound to one another, so the modulus, and any slope per GPa, is rough.", "The remaining notes are on the crystal's structure and ground state.", "A real form can lie above another if it is made at high pressure or temperature. DFT can also misrank two forms, as r²SCAN puts rutile above anatase, and hcp Co above bcc.", "In a crystal of molecules, the gap in r²SCAN+rVV10 was typically 35 to 45% narrower than by G₀W₀ in our tests."], "caution": "Some of these results are doubtful; see the notes after them.", "values": {"gap_slope_with_pressure_meV_per_GPa": 166, "gap_slope_with_log_volume_eV": -2.53, "least_direct_gap_slope_with_log_volume_eV": -2.58, "hydrostatic_bulk_modulus_GPa": 15.2}, "structure": {"cell": {"a": 9.144, "c": 5.749}, "sites": [["Ga", "2a", 0, 0, 0], ["N", "2c", 0, 0.5, 0.25], ["N", "8g", 0.1613, 0.1591, 0.2965], ["O", "4f", 0, 0.5, 0.0558], ["O", "8g", 0.0357, 0.1682, 0.1781], ["O", "8g", 0.0398, 0.7776, 0.6978], ["O", "8g", 0.2025, 0.271, 0.387]], "relaxed_in": "r²SCAN+rVV10", "starting_structure": "a measured one from the Crystallography Open Database"}, "ground_state": {"method": "r²SCAN+rVV10", "program": "dft", "energy_above_hull_meV_per_atom": 6, "band_gap_eV": 2.27, "magnetic_order": "none"}, "notes_on_the_results": {"notes": ["With 2% less and more volume (steps of 0.02 in ln V), and the shape and atoms relaxed, the pressure changes by +0.32 and −0.29 GPa, which is a bulk modulus of 15.2 GPa. Each 1% of volume changes a by 0.41% and c by 0.19%.", "The r²SCAN+rVV10 gap changes by +50 meV when squeezed and by −51 meV when stretched, so dE/d ln V is −2.53 eV and dE/dP is 166.3 meV per GPa.", "The least direct gap changes by +51 meV when squeezed and by −52 meV when stretched, so its dE/d ln V is −2.58 eV and its dE/dP is 169.6 meV per GPa.", "Its elastic constants didn't settle whether the structure is mechanically stable, and these results are for it with its symmetry kept.", "The remaining notes are on the crystal's structure and ground state.", "Its volume ends 9% smaller than in the measured structure from which it began. The calculation leaves out thermal and zero-point expansion.", "The crystal lies 6 meV per atom above another structure of this formula, a measured one (COD 4321398) in space group C2."]}, "run_times": {"this_property": ["r²SCAN+rVV10 relaxation in a fixed cell, 7 runs (20 atoms, 160 k-points): from 9 s to 23 s (both of those: 5 steps) on 16 vCPUs, summing to 1.8 min.", "r²SCAN+rVV10 single point with band energies, 3 runs (20 atoms, 45 k-points, bands at 26 k-points): 8 to 11 s each on 16 vCPUs (Intel Xeon), summing to 27 s.", "Together these used 35 vCPU-minutes."]}}